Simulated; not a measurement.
{"formula": "Sr2VO4Cl", "space_group": "Pbcm", "property": "orbital make-up of the electronic states", "method": {"name": "r²SCAN, with Löwdin's projections of the states", "program": "our DFT code", "known_error": "In our tests on 61 crystals, our DFT code and VASP agreed within 0.05 eV on a centre and 1 point on a share nine times in ten, but another choice of orbitals often changes a share by 10 to 60% of itself, and typically moves a centre by 0.1 eV, or by 0.3 for an early metal's d and 0.7 for a metal's p."}, "notes": ["Our DFT code projects the states on free atoms' orbitals, made orthogonal by Löwdin's method, and our own script averages over energy, so counts and shares are approximate.", "A shell's centre is the mean energy of the middle 80% of its filled states, over all its element's atoms, and its marks are the means around their 10% and 90% points. Its count includes its share of the bonds, so a formally empty shell has one too.", "What a shell has below the lowest energy that is counted, as in the 2s bands of N, O and F, is left out, so its count can be short.", "Energies are from the valence-band top, and states are counted down to −12 eV. A shell may have gaps between its marks, so its centre is a mean and needn't be a level. Weight in a distant band can pull a mark far out, and the centre too.", "The shares of the highest filled and the lowest empty state are means over any states that are degenerate with them. Those within 0.3 eV can differ, since a flatter band nearby can outweigh that state.", "The rest of the states lies in shells that aren't named, such as most elements' outer s, or in no orbital, as between the atoms. Most metals' empty p shells aren't projected on, so their neighbours' counts and shares take in part of that weight.", "The empty d shell of Sr is projected on for the shares, and not for the counts.", "The d shell of Sr is wide enough to take in part of the neighbours' states, so its weight in the filled states can be too high.", "The remaining notes are on the crystal's structure and ground state.", "In our tests on thirteen oxides of pentavalent V, the gap in r²SCAN was from 13% narrower than the measured one to 30% wider, and more often wider."], "structure": {"cell": {"a": 6.554, "b": 7.505, "c": 11.493}, "sites": [["Sr", "4c", 0.1242, 0.25, 0], ["Sr", "4d", 0.364, 0.5335, 0.25], ["V", "4c", 0.6272, 0.25, 0], ["O", "8e", 0.2168, 0.5738, 0.0293], ["O", "8e", 0.4716, 0.2259, 0.619], ["Cl", "4d", 0.0121, 0.8118, 0.25]], "relaxed_in": "r²SCAN", "starting_structure": "a calculated one from the Materials Project"}, "values": {"filled_shells": {"V 3d": {"electrons_per_atom": 3.0, "centre_eV": -2.77, "lower_mark_eV": -3.2, "upper_mark_eV": -2.1}, "O 2p": {"electrons_per_atom": 5.0, "centre_eV": -1.68, "lower_mark_eV": -3.0, "upper_mark_eV": -0.4}, "Cl 3p": {"electrons_per_atom": 5.8, "centre_eV": -1.01, "lower_mark_eV": -1.9, "upper_mark_eV": -0.3}}, "shares_within_0.3_eV_of_the_valence_band_top_percent": {"O 2p": 64, "Cl 3p": 33, "Sr 4d": 2, "the rest": 1}, "shares_within_0.3_eV_of_the_conduction_band_bottom_percent": {"V 3d": 68, "O 2p": 24, "Sr 4d": 4, "the rest": 3}, "shares_of_the_highest_filled_state_percent": {"O 2p": 61, "Cl 3p": 37, "Sr 4d": 1, "the rest": 1}, "shares_of_the_lowest_empty_state_percent": {"V 3d": 70, "O 2p": 20, "Sr 4d": 6, "the rest": 5}}, "ground_state": {"method": "r²SCAN", "program": "our DFT code", "energy_above_hull_meV_per_atom": 0, "magnetic_order": "none"}, "run_times": {"this_property": ["Our DFT code, r²SCAN single point with density of states, 2 runs (32 atoms, 48 k-points, 360-point k-mesh for the density of states): 54 to 66 s each on 16 vCPUs (AMD EPYC).", "Of these, the runs added for the analysis of the shells (methods run: r²SCAN) used 14 vCPU-minutes.", "Of these, the runs added for the analysis of the band edges (methods run: r²SCAN) used 18 vCPU-minutes.", "A calculation may also rest on runs that weren't added for it."]}}